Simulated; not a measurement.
{"reaction": "Cu(acac)2 → Cu(acac) + acac", "what": "Loss of acac from bis(acetylacetonato)copper as a radical, in the gas", "ligands": {"acac": "acetylacetonato"}, "about": "Each species is calculated as one uncharged molecule in vacuum, in its lowest form found, whatever its form in a real solid, liquid or vapour. Molecules are chosen to fill series, and some have never been made.", "series": ["Loss of acac from M(acac)2 as a radical, in the gas", "Loss of X from CuX2 as a radical, in the gas"], "method": {"program": "The DFT code, in Gaussian basis sets, with all electrons and scalar relativity (X2C).", "structures": "Shapes, conformers and spins were searched with the learned potential OrbMol-v2. The lowest few of each spin were then relaxed in PBE0-D3(BJ), which also gave the harmonic vibrations. That used x2c-TZVPPall on C and H, and the energies' basis on other atoms.", "energies": "Single points on those structures, each with a search for lower electronic states, in x2c-TZVPPall (quadruple zeta from K on) with added diffuse functions, and with no counterpoise correction. Open shells are unrestricted, and so is a singlet where that lowers it. Each species has the spin that is lowest in ωB97M-V, which is the main method. ωB97M(2) is a double hybrid. Its second-order term can fail badly for a partly filled d shell, above all in the first row.", "thermal_terms": "An ideal gas at 1 bar, of rigid rotors with PBE0-D3(BJ)'s unscaled harmonic vibrations. The entropy of modes under about 100 cm⁻¹ is damped by Grimme's formula. Only one conformer counts, so entropies and free energies of floppy molecules are rough. All the methods share these terms, and the spin–orbit shift.", "charges_and_bond_orders": "Intrinsic charges and spin populations come from the DFT code's own form of intrinsic atomic orbitals, and bond orders are Wiberg–Mayer indices in similar orbitals.", "spin_orbit_coupling": "Only degenerate radicals' first-order lowering is counted, from their PBE0 orbitals, or for a free atom from the DFT code's built-in PBE atom."}, "check_against_measurements": "This reaction counts as unchecked, as the check had too few cases like it. On 30 measured transition metals' bond enthalpies (nearly all to F, Cl or methyl, and none of them to Zr or Hf), ωB97M-V is off by a mean of 18 kJ/mol (4.8%), and passes the marks that were set beforehand.", "check_of_the_search": "Of 139 random reactions that were searched again, with 2.5 times the effort and other random starts, 0 of 263 species and 2 of 32 saddles came out over 4 kJ/mol lower. The largest fall in a barrier was 41 kJ/mol (13%). The reaction enthalpies moved by a mean of 0.1 kJ/mol (0.04%). That leaves out 1 whose repeat hadn't ended.", "products_less_reactants": {"enthalpy_at_298_K_kJ_per_mol": {"ωB97M-V": 292.8, "PBE0-D3(BJ)": 305.1, "r²SCAN-D4": 331.0, "ωB97M(2)": 273.1}, "agreement": "The 4 values agree on its sign. They span 58 kJ/mol, or 20% of ωB97M-V's.", "its_parts_kJ_per_mol": {"ωB97M-V electronic energy": 304.7, "spin–orbit shift": 0.0, "PBE0-D3(BJ) zero-point energy": -13.0, "heating to 298 K": 1.1}, "PBE0-D3(BJ)_entropy_at_298_K_J_per_mol_K": 205, "ωB97M-V_Gibbs_energy_at_1_bar_kJ_per_mol": {"298 K": 232, "500 K": 188, "700 K": 145}, "D3(BJ)_dispersion's_part_of_PBE0's_value_kJ_per_mol": 11.4}, "the_broken_bond_in_PBE0-D3(BJ)": {"ligand": "acac", "binds": "by 2 of its 2 possible donor atoms", "distances_Å": {"Cu–O": [1.911, 1.911]}, "sum_of_those_bonds'_orders": 0.58, "ligand's_intrinsic_charge_e": -0.64, "ligand's_Bader_charge_e": -0.62, "electronic_energy_to_part_the_unrelaxed_fragments_kJ_per_mol": 403, "their_relaxation_afterwards_kJ_per_mol": {"the rest": -27, "the ligand": -59}}, "ceilings_on_the_rate": {"method": "A rough ceiling, as no path was searched: the equilibrium constant, times the rate at which the two products would rejoin if every collision of hard spheres 5 Å across did so, and at most kT/h. A barrier to rejoining, a change of spin or the need to line up makes the real rate lower, perhaps by powers of ten. It's the forward rate alone, in the high-pressure limit, so a small molecule at a reactor's pressure can be far slower, and a surface far faster. The rates aren't checked against measurements, and an error of 10 kJ/mol changes one 8-fold at 300 °C. The methods share their entropies, whose error can be tenfold too, and isn't in the spread.", "200 °C": {"log10_of_the_rate_per_s": {"ωB97M-V": -11.7, "PBE0-D3(BJ)": -13.1, "r²SCAN-D4": -16.0, "ωB97M(2)": -9.6}, "spread_across_methods_in_powers_of_ten": 6.4, "in_ωB97M-V": {"set_by": "the products' parting", "ΔH_kJ_per_mol": 291, "log10_of_the_prefactor_of_exp(−ΔH/RT)_per_s": 20.4}}, "300 °C": {"log10_of_the_rate_per_s": {"ωB97M-V": -6.1, "PBE0-D3(BJ)": -7.2, "r²SCAN-D4": -9.6, "ωB97M(2)": -4.3}, "spread_across_methods_in_powers_of_ten": 5.3, "in_ωB97M-V": {"set_by": "the products' parting", "ΔH_kJ_per_mol": 290, "log10_of_the_prefactor_of_exp(−ΔH/RT)_per_s": 20.4}}, "400 °C": {"log10_of_the_rate_per_s": {"ωB97M-V": -2.1, "PBE0-D3(BJ)": -3.1, "r²SCAN-D4": -5.1, "ωB97M(2)": -0.6}, "spread_across_methods_in_powers_of_ten": 4.5, "in_ωB97M-V": {"set_by": "the products' parting", "ΔH_kJ_per_mol": 289, "log10_of_the_prefactor_of_exp(−ΔH/RT)_per_s": 20.3}}}, "species": [{"species": "Cu(acac)2", "name": "bis(acetylacetonato)copper", "formula": "C10H14CuO4", "spin": "doublet", "⟨S²⟩_in_ωB97M-V": 0.753, "starts_relaxed": {"by the learned potential": 32, "by DFT, until clearly higher": 1}, "in_PBE0-D3(BJ)": {"bonds_to_the_centre": [{"ligand": "acac", "count": 2, "binds": "by 2 of its 2 possible donor atoms", "distances_Å": {"Cu–O": [1.911, 1.911]}, "sum_of_those_bonds'_orders": 0.58, "ligand's_intrinsic_charge_e": -0.64}], "angles_degrees": {"O–Cu–O": [87, 93, 180]}, "centre's_charge_e": {"intrinsic": 1.28, "Bader": 1.25}, "centre's_intrinsic_spin_population": 0.68, "dipole_moment_D": 0.0, "highest_filled_level_eV": -6.42, "orbital_gap_eV": 4.83, "zero_point_energy_kJ_per_mol": 594.1, "entropy_at_298_K_J_per_mol_K": 558, "strongest_harmonic_infrared_bands_[cm⁻¹,km/mol]": [[1455, 262], [1473, 142], [1518, 308], [1578, 859], [1648, 1195]], "atoms_Å": "Cu 0.000 0.000 0.000; C 3.233 0.780 2.558; C 2.479 0.221 1.388; O 1.254 0.532 1.340; C 3.148 -0.576 0.457; C 2.528 -1.138 -0.661; C 3.332 -1.982 -1.604; O 1.309 -1.000 -0.968; H 4.280 0.485 2.558; H 3.161 1.869 2.541; H 2.758 0.442 3.481; H 4.199 -0.769 0.610; H 4.372 -2.072 -1.300; H 3.280 -1.546 -2.604; H 2.882 -2.975 -1.665; C -3.337 1.973 1.606; C -2.531 1.133 0.661; O -1.312 0.995 0.969; C -3.148 0.574 -0.460; C -2.477 -0.220 -1.392; C -3.228 -0.776 -2.565; O -1.252 -0.528 -1.343; H -3.288 1.533 2.603; H -2.887 2.965 1.672; H -4.377 2.064 1.298; H -4.200 0.765 -0.614; H -4.276 -0.484 -2.565; H -3.152 -1.865 -2.552; H -2.753 -0.434 -3.486"}}, {"species": "Cu(acac)", "name": "(acetylacetonato)copper", "formula": "C5H7CuO2", "spin": "singlet", "spins_tried": ["singlet", "triplet"], "starts_relaxed": {"by the learned potential": 30, "by DFT, until clearly higher": 2}, "in_PBE0-D3(BJ)": {"bonds_to_the_centre": [{"ligand": "acac", "count": 1, "binds": "by 2 of its 2 possible donor atoms", "distances_Å": {"Cu–O": [1.877, 1.877]}, "sum_of_those_bonds'_orders": 0.59, "ligand's_intrinsic_charge_e": -0.72}], "angles_degrees": {"O–Cu–O": [115]}, "centre's_charge_e": {"intrinsic": 0.71, "Bader": 0.69}, "dipole_moment_D": 0.89, "highest_filled_level_eV": -5.9, "orbital_gap_eV": 4.65, "zero_point_energy_kJ_per_mol": 295.5, "entropy_at_298_K_J_per_mol_K": 389, "strongest_harmonic_infrared_bands_[cm⁻¹,km/mol]": [[1438, 440], [1470, 78], [1496, 187], [1552, 335], [1607, 384]], "atoms_Å": "Cu 0.000 0.000 0.000; C -3.545 -0.303 1.868; C -2.378 0.107 1.014; O -1.358 -0.647 1.123; C -2.526 1.251 0.203; C -1.638 1.881 -0.692; C -2.121 3.107 -1.413; O -0.445 1.539 -0.979; H -4.401 0.359 1.760; H -3.230 -0.323 2.913; H -3.837 -1.321 1.603; H -3.492 1.729 0.281; H -1.451 3.939 -1.186; H -3.139 3.381 -1.148; H -2.060 2.933 -2.489"}}, {"species": "acac", "name": "the neutral radical of the acetylacetonato ligand", "formula": "C5H7O2", "smiles": "CC(=O)C=C(C)[O]", "spin": "doublet", "⟨S²⟩_in_ωB97M-V": 0.77}], "run_times": ["search over shapes, conformers and spins, with the learned potential OrbMol-v2, 3 runs (14 to 29 atoms): 46 to 221 s each on 4 vCPUs (AMD EPYC).", "PBE0-D3(BJ) relaxations and vibrations, in the DFT code (29 atoms): 451 s on 16 vCPUs (AMD EPYC).", "single points in four functionals, with PBE0's charges and bond orders, in the DFT code (29 atoms): 208 s on 16 vCPUs (AMD EPYC).", "PBE0-D3(BJ) relaxations and vibrations, in the DFT code (15 atoms): 197 s on 8 vCPUs (AMD EPYC).", "single points in four functionals, with PBE0's charges and bond orders, in the DFT code (15 atoms): 237 s on 8 vCPUs (AMD EPYC).", "PBE0-D3(BJ) relaxations and vibrations, in the DFT code (14 atoms): 62 s on 4 vCPUs (AMD EPYC).", "single points in four functionals, with PBE0's charges and bond orders, in the DFT code (14 atoms): 60 s on 4 vCPUs (AMD EPYC).", "PBE0-D3(BJ) single points of the two unrelaxed fragments, in the DFT code (15 atoms): 21 s on 8 vCPUs (AMD EPYC)."]}